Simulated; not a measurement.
{"formula": "Mg3GaSn2", "space_group": "Cmmm", "property": "electric field gradients and quadrupole couplings", "method": {"name": "r²SCAN", "program": "dft", "known_error": "In our tests on 74 crystals, 83 quadrupole couplings of various elements lay typically 10% from the measured ones, and within 25% four times in five, though small ones can be far off."}, "notes": ["The gradients are for atoms at rest. Vzz is the tensor's principal value of largest size. A coupling is the size of eQVzz/h, for the isotope's tabulated quadrupole moment Q (Stone, IAEA, INDC(NDS)-0833, 2021). A site's number counts its element's sites in the structure's order.", "Spin–orbit coupling is left out, which can move the gradients at and beside Sn. In our tests it moved some heavy elements' by next to nothing, and Bi's in Bi₂Se₃ by over half.", "The remaining notes are on the crystal's structure and ground state.", "r²SCAN puts grey tin, the reference for Sn, about 0.1 eV per atom too far below white tin, the metal (against the real difference in Mehl et al., arXiv:2010.07168). So a metal's formation energy can be about 0.1 eV too high for each Sn atom, as our fit to measured intermetallics also finds, with a wide scatter. That changes its energy above the hull only where elemental Sn is a competing phase."], "caution": "Some of these results are doubtful; see the notes after them.", "values": {"sites": {"Mg1": {"Vzz_1e21_V_per_m2": -0.29, "asymmetry": 0.21, "isotope": "25Mg", "quadrupole_coupling_size_MHz": 1.39, "highest_NQR_line_MHz": 0.414}, "Mg2": {"Vzz_1e21_V_per_m2": 0.34, "asymmetry": 0.05, "isotope": "25Mg", "quadrupole_coupling_size_MHz": 1.65, "highest_NQR_line_MHz": 0.495}, "Ga": {"Vzz_1e21_V_per_m2": 4.05, "asymmetry": 0.63, "Vzz_axis": "along b", "isotope": "69Ga", "quadrupole_coupling_size_MHz": 16.7, "highest_NQR_line_MHz": 8.91}, "Sn": {"Vzz_1e21_V_per_m2": 11.4, "asymmetry": 0.1}}}, "structure": {"cell": {"a": 4.269, "b": 14.299, "c": 4.298}, "sites": [["Mg", "2a", 0, 0, 0], ["Mg", "4j", 0, 0.1645, 0.5], ["Ga", "2c", 0.5, 0, 0.5], ["Sn", "4i", 0, 0.3422, 0]], "relaxed_in": "r²SCAN", "starting_structure": "a calculated one from the Alexandria database"}, "ground_state": {"method": "r²SCAN", "program": "dft", "energy_above_hull_meV_per_atom": 119, "magnetic_order": "none"}, "notes_on_the_results": {"notes": ["By Löwdin's projections, Ga's p orbital along the axis of Vzz holds 0.74 electrons, and the two across it 0.96 each on average. These counts move charge from anions to cations, so they compare only between sites with like neighbours, and to about 0.03 electron. In our tests such counts followed large changes of a gradient, but not always those of about 10%.", "At Mg1, Mg2 and Sn, a coarser mesh of k-points may change the gradient by up to a quarter, or by 0.04 × 10²¹ V/m² where it is small.", "The remaining notes are on the crystal's structure and ground state.", "The crystal's relaxation began in space group C2/m with 6 atoms in the primitive cell, and ended within 0.03 Å of the higher symmetry of space group Cmmm."]}, "run_times": {"this_property": ["r²SCAN single point with electric field gradients, 2 runs (6 atoms): 13 s (1,500 k-points) and 22 s (3,234 k-points) on 16 vCPUs (AMD EPYC).", "r²SCAN single point (6 atoms, 672 k-points): 31 s on 4 vCPUs (AMD EPYC).", "Together these used 11 vCPU-minutes."]}}